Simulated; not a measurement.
{"formula": "ScFeC2", "space_group": "Amm2", "property": "altermagnetism and spin splitting", "method": {"name": "r²SCAN", "program": "dft", "known_error": "Its classing of a given order agreed with a second analysis for all 137 antiferromagnets in our tests, so it is as sure as the calculated order and structure."}, "notes": ["The remaining notes are on the crystal's structure and ground state.", "r²SCAN puts the magnetic metals Cr, Fe and Co too low in energy beside many of their compounds, so one that has been made can seem unstable, most of all where that element is among its competing phases.", "r²SCAN can give a metal moments that are too large, or that the real one lacks, and can choose the wrong order."], "caution": "The crystal's structure or ground state is in some doubt; see the notes after the results.", "structure": {"cell": {"a": 3.234, "b": 4.464, "c": 5.896}, "sites": [["Sc", "2a", 0, 0, 0], ["Fe", "2b", 0.5, 0, 0.4083], ["C", "4e", 0.5, 0.157, 0.7151]], "relaxed_in": "r²SCAN", "starting_structure": "a calculated one from the Alexandria database"}, "values": {"is_altermagnet": false, "largest_spin_moment_within_a_sphere_μB": 1.68}, "ground_state": {"method": "r²SCAN", "program": "dft", "energy_above_hull_meV_per_atom": 74, "magnetic_order": "antiferromagnetic"}, "notes_on_the_results": {"notes": ["In the calculated order, spins are parallel out to 3.23 Å, and opposed in all of the Fe–Fe pairs at 3.70 Å and in none at 4.46 Å. The real crystal's pattern can be another.", "It isn't an altermagnet, since a translation takes one spin's atoms to the other's, which makes the two spins' bands the same at every k-point. None of the orders that were searched is one.", "The remaining notes are on the crystal's structure and ground state.", "Another structure of this formula, one from the Materials Project in space group P4/nmm, lies 35 meV per atom below the crystal."]}}